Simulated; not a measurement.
{"formula": "Sc2CoSn2", "space_group": "C2/m", "property": "a calculation that gave no result", "of": {"calculation": "a calculation of field gradients", "settings": {"element": "Sc", "spin_orbit": false}}, "method": {"name": "a calculation of field gradients, for the crystal as relaxed in r²SCAN", "program": "dft"}, "notes": ["The remaining notes are on the crystal's structure and ground state.", "r²SCAN puts the magnetic metals Cr, Fe and Co too low in energy beside many of their compounds, so one that has been made can seem unstable, most of all where that element is among its competing phases."], "caution": "The crystal's structure or ground state is in some doubt; see the notes after the results.", "structure": {"cell": {"a": 10.314, "b": 4.241, "c": 10.383, "beta": 115.86}, "sites": [["Sc", "4i", 0.008, 0, 0.1715], ["Sc", "4i", 0.1821, 0, 0.6302], ["Co", "4i", 0.2792, 0, 0.1762], ["Sn", "4i", 0.34, 0, 0.9474], ["Sn", "4i", 0.465, 0, 0.6188]], "relaxed_in": "r²SCAN", "starting_structure": "a calculated one from the Alexandria database"}, "ground_state": {"method": "r²SCAN", "program": "dft", "energy_above_hull_meV_per_atom": 59, "magnetic_order": "antiferromagnetic"}, "notes_on_the_results": {"notes": ["The electrons settled in another state when they were calculated again.", "The remaining notes are on the crystal's structure and ground state.", "Only some starts reach its moments, and DFT often gives such a metal moments that the real one lacks, so this one's may not be real."]}, "run_times": {"this_calculation": ["r²SCAN single point with electric field gradients, 6 runs (20 atoms, spin-polarised): from 86 s (210 k-points) to 5.4 min (480 k-points) on 16 vCPUs (AMD EPYC), summing to 17 min."]}}